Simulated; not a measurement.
{"formula": "Cs2TlI3", "space_group": "Immm", "property": "refractive index and optical absorption", "method": {"name": "r²SCAN with spin–orbit coupling, by independent particles, with the shift that would give HSE06's gap without the coupling, and without excitons, local fields or phonons", "program": "dft", "known_error": "In our tests it missed 15 measured gaps of compounds of Tl, Pb or Bi by 0.4 eV on average, mostly too low, and eight refractive indices were 4% too high."}, "notes": ["Each transition is smeared by 0.1 eV, which limits how well an onset is placed.", "In our tests on five halides of Tl or Pb, HSE06's gap with the coupling was 0.4 to 1.0 eV narrower than the measured one.", "The remaining notes are on the crystal's structure and ground state.", "Without spin–orbit coupling, the gap in r²SCAN+rVV10 of a halide of Tl or Pb is typically about 10% too narrow.", "With spin–orbit coupling a gap in r²SCAN+rVV10 is usually too narrow, so it needn't be nearer the real one than the gap without."], "structure": {"cell": {"a": 5.222, "b": 7.447, "c": 15.826}, "sites": [["Cs", "4i", 0, 0, 0.329], ["Tl", "2a", 0, 0, 0], ["I", "2d", 0.5, 0, 0.5], ["I", "4j", 0.5, 0, 0.1502]], "relaxed_in": "r²SCAN+rVV10", "starting_structure": "a calculated one from the Alexandria database"}, "values": {"refractive_index_at_long_wavelengths": 1.9, "electronic_permittivity": 3.62, "refractive_index_at_589_nm": 1.99, "refractive_index_at_589_nm_by_polarisation": {"along a": 2.0, "along b": 2.0, "along c": 1.97}, "birefringence_at_long_wavelengths": 0.023, "birefringence_at_589_nm": 0.032, "abbe_number": 14, "onset_of_direct_absorption_at_1_per_μm_eV": 3.64, "onset_above_band_gap_eV": 0.05, "onset_of_direct_absorption_at_10_per_μm_eV": 3.68, "direct_absorption_at_589_nm_per_μm": 0, "efficiency_of_an_ideal_solar_cell_0.5_μm_thick_by_direct_absorption_percent": 0.7}, "ground_state": {"method": "r²SCAN+rVV10", "program": "dft", "energy_above_hull_meV_per_atom": 51, "magnetic_order": "none"}, "notes_on_the_results": {"notes": ["Every transition is moved up by 0.38 eV, which without the coupling would make the least direct gap 4.14 eV, as in HSE06. The coupling narrows r²SCAN's least direct gap by 0.50 eV, to 3.27 eV, which the shift makes 3.64 eV. It narrows r²SCAN's band gap by 0.54 eV, and the same change turns the 4.13 eV in HSE06 into 3.59 eV.", "All polarisations reach 1 per μm together, at 3.64 eV.", "Up to 11 eV, the mean ε₂, smoothed by 0.1 eV, has 5 peaks, of which the lowest in energy and the most prominent are 1.9 at 3.8 eV, 3.3 at 4.5 eV, 4.5 at 5.7 eV and 4.1 at 8.3 eV.", "Without the coupling, by the same functional and shift, absorption would reach 1 per μm at 4.14 eV, which is 0.01 eV above its band gap of 4.13 eV; the spread between polarisations would be 0.51 eV; the index at 589 nm would be 1.95; the Abbe number would be 17.1; a film's efficiency would be 0.0%."]}, "run_times": {"this_property": ["r²SCAN single point, 2 runs (6 atoms): 5 s (36 k-points) and 7 s (135 k-points) on 4 vCPUs (AMD EPYC).", "r²SCAN single point with band energies, 2 runs (6 atoms, 36 k-points): 9 s (bands at 62 k-points) and 15 s (bands at 45 k-points) on 4 vCPUs (AMD EPYC).", "HSE06 single point with band energies (6 atoms, 16 k-points, bands at 5 k-points): 7 s on 16 vCPUs (AMD EPYC).", "r²SCAN+SOC single point with band energies (6 atoms, 36 k-points, with a search for the band edges over many further k-points): 25 s on 16 vCPUs (Intel Xeon).", "r²SCAN+SOC single point with independent-particle optics (6 atoms, 72 k-points, 1,944-point k-mesh for the optics, 182 bands): 3.2 min on 16 vCPUs (AMD EPYC).", "r²SCAN single point with independent-particle optics (6 atoms, 72 k-points, 1,944-point k-mesh for the optics, 91 bands): 28 s on 16 vCPUs (AMD EPYC).", "r²SCAN single point with independent-particle optics (6 atoms, 72 k-points, 36-point k-mesh for the optics, 91 bands, k·p interpolation between the k-points): 28 s on 4 vCPUs (AMD EPYC).", "Together these used 71 vCPU-minutes."]}}